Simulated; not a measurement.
{"formula": "CeBi2Cu2O4S2", "space_group": "I4/mmm", "property": "orbital make-up of the electronic states", "method": {"name": "r²SCAN, with Löwdin's projections of the states", "program": "our DFT code", "known_error": "In our tests on 61 crystals, our DFT code and VASP agreed within 0.05 eV on a centre and 1 point on a share nine times in ten, but another choice of orbitals often changes a share by 10 to 60% of itself, and typically moves a centre by 0.1 eV, or by 0.3 for an early metal's d and 0.7 for a metal's p."}, "notes": ["Our DFT code projects the states on free atoms' orbitals, made orthogonal by Löwdin's method, and our own script averages over energy, so counts and shares are approximate.", "A shell's centre is the mean energy of the middle 80% of its filled states, over all its element's atoms, and its marks are the means around their 10% and 90% points. Its count includes its share of the bonds, so a formally empty shell has one too.", "What a shell has below the lowest energy that is counted, as in the 2s bands of N, O and F, is left out, so its count can be short.", "Energies are from the Fermi level, and states are counted down to −12 eV, or −17 for Bi 6s. A shell may have gaps between its marks, so its centre is a mean and needn't be a level. Weight in a distant band can pull a mark far out, and the centre too.", "Densities of states are of both spins, and are converged to about 5%, except beside narrow peaks and in dips. Those at the Fermi level are averaged over about 0.1 eV, so beside a steep edge they take in its tail.", "The rest of the states lies in shells that aren't named, such as most elements' outer s, or in no orbital, as between the atoms. Most metals' empty p shells aren't projected on, so their neighbours' counts and shares take in part of that weight.", "The d shell of Ce is wide enough to take in part of the neighbours' states, so its weight in the filled states and at the Fermi level can be too high.", "These states are calculated without spin–orbit coupling, which would split Bi 6p and Ce 4f.", "The remaining notes are on the crystal's structure and ground state.", "r²SCAN leaves the 4f electron of trivalent Ce at the Fermi level, which can make an insulator a metal. A partly filled 4f shell has several states in r²SCAN, and a calculation can end in one that is up to 0.1 eV per atom above the lowest. r²SCAN binds monovalent Cu in oxides too weakly against divalent Cu and the metal, by about 0.1 eV for each Cu atom in our test against measurement. So it makes Cu₂O unstable against CuO and Cu, though the real one is stable.", "Without a U, r²SCAN can turn an insulating oxide or halide with moments into a metal."], "caution": "The crystal's structure or ground state is in some doubt; see the notes after the results.", "values": {"filled_shells": {"Ce 5d": {"electrons_per_atom": 1.3, "centre_eV": -5.01, "lower_mark_eV": -6.5, "upper_mark_eV": -3.3}, "Ce 4f": {"electrons_per_atom": 0.9, "centre_eV": -2.42, "lower_mark_eV": -4.8, "upper_mark_eV": 0.0}, "Bi 6s": {"electrons_per_atom": 1.8, "centre_eV": -10.09, "lower_mark_eV": -12.0, "upper_mark_eV": -3.2}, "Bi 6p": {"electrons_per_atom": 1.4, "centre_eV": -5.26, "lower_mark_eV": -6.5, "upper_mark_eV": -2.4}, "Cu 3d": {"electrons_per_atom": 9.7, "centre_eV": -2.08, "lower_mark_eV": -3.9, "upper_mark_eV": -0.7}, "O 2p": {"electrons_per_atom": 4.8, "centre_eV": -4.22, "lower_mark_eV": -6.5, "upper_mark_eV": -2.9}, "S 3p": {"electrons_per_atom": 5.0, "centre_eV": -3.6, "lower_mark_eV": -6.0, "upper_mark_eV": -0.5}}, "states_at_the_fermi_level_per_eV_per_atom": 0.46, "mean_states_per_eV_per_atom_in_ranges_from_the_fermi_level": {"−1.5 to 0 eV": 0.47, "−0.3 to 0 eV": 0.37, "0 to 0.3 eV": 0.33, "0 to 1.5 eV": 0.86}, "shares_at_the_fermi_level_percent": {"Ce 4f": 44, "Cu 3d": 25, "S 3p": 25, "Bi 6p": 2, "O 2p": 2, "Bi 6s": 1, "the rest": 1}, "states_at_the_fermi_level_per_eV_per_atom_of_its_element": {"Ce 5d": 0.02, "Ce 4f": 2.21, "Bi 6s": 0.014, "Bi 6p": 0.058, "Cu 3d": 0.63, "O 2p": 0.022, "S 3p": 0.63}}, "structure": {"cell": {"a": 3.872, "c": 22.933}, "sites": [["Ce", "2a", 0, 0, 0], ["Bi", "4e", 0, 0, 0.3864], ["Cu", "4d", 0, 0.5, 0.25], ["O", "8g", 0, 0.5, 0.0606], ["S", "4e", 0, 0, 0.1896]], "relaxed_in": "r²SCAN", "starting_structure": "a calculated one from the Alexandria database"}, "ground_state": {"method": "r²SCAN", "program": "our DFT code", "energy_above_hull_meV_per_atom": 10, "magnetic_order": "ferrimagnetic", "kind_of_order_is_decided_in_this_method": false}, "notes_on_the_results": {"notes": ["Within 1.5 eV of the Fermi level the density of states, per eV and atom and averaged over about 0.1 eV, is highest (2.83) at +0.70 eV. It stays above half of that from +0.53 to +0.83 eV. Within 1.5 eV of the Fermi level it is lowest (0.053) at the upper end of that range.", "The remaining notes are on the crystal's structure and ground state.", "The magnetic order is undecided, since the lowest states are too close to rank with confidence. DFT often gives a metal weak moments that the real one lacks, so this one's may not be real."]}, "run_times": {"this_property": ["Our DFT code, r²SCAN single point with density of states (22 atoms, 405 k-points, 2,601-point k-mesh for the density of states, spin-polarised): 19 min on 16 vCPUs (Intel Xeon)."]}}